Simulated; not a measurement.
{"formula": "AlMoO4", "space_group": "Cmmm", "property": "dielectric response", "method": {"name": "r²SCAN+U (U = 2.7 eV on Mo) finite displacements for the vibrations and the Born charges, by forces and Berry phases, and HSE06 perturbation theory for the electronic permittivity, at 0 K, in its magnetic order", "program": "dft", "known_error": "In our tests of this method on magnetic insulators in which HSE06 gave a value, most of them with a U, the electronic permittivity was typically 5% from the measured one (12 crystals, whose mean errors reached 10%), and the static one typically 7% (15, many measured at room temperature, whose mean errors reached 21%), but no tested crystal had a moment on a 4d or 5d metal."}, "notes": ["Perturbation theory here doesn't take r²SCAN with spin, so the electronic permittivity is HSE06's, on the same structure.", "The indices and the reflectance, at normal incidence, hold well below the gap and above the vibrations, and the polarisability is by Clausius and Mossotti's relation. A single permittivity is a mean over directions, and the single index and the reflectance follow from the mean electronic permittivity. The principal indices are listed lowest first, and the birefringence is their spread.", "Tensors have x along a and y in the plane of a and b, and a Born tensor is that of the atom at its site's listed position, with a row for each direction of the field. An element's sites are numbered in the structure's order.", "The listed frequencies are harmonic, at Γ and transverse, with each degenerate set given once. Stability away from Γ wasn't calculated.", "The remaining notes are on the crystal's structure and ground state.", "The gap in r²SCAN+U may be too narrow, but a U on Mo or W can also open a gap in a crystal that is really a metal.", "r²SCAN+U can choose the wrong magnetic order, or give one to a crystal that really has none.", "A U can give moments to a compound with one d electron that really has none, as it does the metal SrVO₃, and VO₂, whose ions really pair."], "caution": "The crystal's structure or ground state is in some doubt; see the notes after the results.", "values": {"static_permittivity": 38.3, "electronic_permittivity": 5.22, "ionic_permittivity": 33.1, "refractive_index": 2.28, "principal_refractive_indices": [1.985, 2.298, 2.537], "birefringence": 0.552, "reflectance_below_the_gap": 0.153, "electronic_polarisability_Å3_per_formula_unit": 8.37, "static_permittivity_tensor": [[58.3, 0, 0], [0, 9.87, 0], [0, 0, 46.9]], "electronic_permittivity_tensor": [[5.28, 0, 0], [0, 3.94, 0], [0, 0, 6.44]], "born_charges_e": [{"site": "Al", "mean": 4.02, "tensor": [[4.89, 0, 0], [0, 4.07, 0], [0, 0, 3.11]]}, {"site": "Mo", "mean": 6.1, "tensor": [[6.71, 0, 0], [0, 3.64, 0], [0, 0, 7.94]]}, {"site": "O1", "mean": -2.59, "tensor": [[-4.42, 0, 0], [0, -1.32, 0], [0, 0, -2.04]]}, {"site": "O2", "mean": -2.47, "tensor": [[-1.38, 0, 0], [0, -2.53, 0], [0, 0, -3.49]]}], "infrared_active_frequencies_cm-1": [140, 205, 357, 383, 437, 462, 551, 572, 697], "permittivity_that_each_adds": [9.53, 16.1, 0.7, 3.51, 0.62, 0.83, 0.43, 0.94, 0.45], "other_optical_frequencies_cm-1": [167, 396, 472, 539, 604, 851], "highest_polar_longitudinal_frequency_cm-1": 891}, "structure": {"cell": {"a": 6.29, "b": 6.439, "c": 2.964}, "sites": [["Al", "2a", 0, 0, 0], ["Mo", "2c", 0.5, 0, 0.5], ["O", "4h", 0.1978, 0, 0.5], ["O", "4i", 0, 0.2914, 0]], "relaxed_in": "r²SCAN+U (U = 2.7 eV on Mo)", "starting_structure": "a calculated one from the Alexandria database"}, "ground_state": {"method": "r²SCAN+U", "program": "dft", "energy_above_hull_meV_per_atom": 23, "magnetic_order": "antiferromagnetic"}, "notes_on_the_results": {"notes": ["Of the 33.1 that the ions add to the mean permittivity, 16.1 comes from the vibration at 205 cm⁻¹ (kinetic energy 65% O, 22% Al and 13% Mo), 9.53 from that at 140 cm⁻¹ (43% Mo, 34% O and 22% Al) and 3.51 from that at 383 cm⁻¹ (62% Al and 38% O). The polar vibrations' mean frequency, weighted by what each adds and taken over inverse squares, is 190 cm⁻¹.", "The lowest optical vibration's kinetic energy is 43% Mo, 34% O and 22% Al, and the highest one's 100% O.", "The structure's symmetry forbids piezoelectricity.", "For comparison, the crystal was relaxed again and calculated wholly in PBEsol, with a U of 4.38 eV on Mo. Its volume there is the same. That gives a mean electronic permittivity of 5.69 and a static one of 35.3, with the lowest vibration at 145 cm⁻¹. That relaxation, and any run in PBEsol with phonons or Berry phases, count in this record's times, but not in its values.", "The remaining notes are on the crystal's structure and ground state.", "A U works against bonds between atoms of Mo or W, and favours moments in their place: in our tests with r²SCAN, it removed the pairs of MoO₂'s measured structure, and took the real La₂Mo₂O₇ from 9 to 67 meV per atom above the hull. Here such atoms have moments and lie near enough to bond, so those moments, the structure and any gap may be false, and the crystal may seem more stable than it is."]}, "run_times": {"this_property": ["r²SCAN+U finite-difference Γ-point phonons with their ground state (12 atoms, 144 k-points, spin-polarised): 2.8 min on 16 vCPUs (AMD EPYC).", "r²SCAN+U single point with Berry-phase polarisation, 4 runs (12 atoms, 245 k-points, spin-polarised): 28 to 66 s each on 4 vCPUs (AMD EPYC), summing to 3.3 min.", "r²SCAN+U single point with Berry-phase polarisation, 7 runs (12 atoms, 245 k-points, spin-polarised): 26 to 48 s each on 16 vCPUs (AMD EPYC), summing to 3.6 min.", "HSE06 single point (12 atoms, 32 k-points, spin-polarised): 32 s on 16 vCPUs (AMD EPYC).", "HSE06 DFPT permittivity and Born charges with their ground state (12 atoms, 32 k-points, spin-polarised): 3.4 min on 16 vCPUs (Intel Xeon).", "PBEsol+U single point, 5 runs (12 atoms, spin-polarised): from 5 s (48 k-points, light settings) to 12 s (320 k-points) on 4 vCPUs (AMD EPYC), summing to 37 s.", "PBEsol+U search for the lowest filling of the orbitals, 2 runs (12 atoms, 32 k-points, spin-polarised, light settings): 3 to 10 s each on 4 vCPUs (AMD EPYC).", "PBEsol+U relaxation (12 atoms, 72 k-points, spin-polarised, 4 steps): 10 s on 4 vCPUs (AMD EPYC).", "PBEsol+U single point with band energies (12 atoms, 320 k-points, bands at 111 k-points, spin-polarised): 7 s on 16 vCPUs (AMD EPYC).", "PBEsol+U single point with band energies, 2 runs (12 atoms, 320 k-points, spin-polarised): 15 s (bands at 27 k-points) and 15 s (bands at 30 k-points) on 4 vCPUs (AMD EPYC).", "PBEsol+U DFPT Γ-point phonons, permittivity and Born charges with their ground state (12 atoms, 144 k-points, 576-point k-mesh for the field's response in a reduced basis, spin-polarised): 2.4 min on 16 vCPUs (AMD EPYC).", "Together these used 3.7 vCPU-hours."]}}